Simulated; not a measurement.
{"subject": "A step of wet etching: the W–O bond of WO₂(OH)–OWO₂OH, attacked in water by HF₂⁻, with 1 further water molecule", "context": "The cluster is a free molecule that stands for one site of WO₃, as on the metal in an oxidising bath, with no lattice to hold it. A metal starts with at most four neighbours here, fewer than it has in many solids, and so may react far more easily than its film. Its levels include its uptake of water, which is taken to be fast, so they aren't like for like with a nonmetal's. It can take up only the case's own few waters, which it shares with any second metal, so it may still have too few. The etchant is met in buffered and dilute HF. Clusters and etchants are crossed systematically, so this needn't be a workable etch, and one step's rate isn't a film's etch rate.", "cluster_smiles": "[O]=[W](=[O])([OH])[O:2][W:1](=[O])(=[O])[OH]", "etchant_smiles": "[F-:3].F", "numbered_atoms": "1 is the centre, 2 leaves it, and 3 or an atom like it attacks. Protons on N, O, S and halogens are free to move, so the names are of the starting forms.", "total_charge": -1, "method": {"search": "A learned potential (OrbMol-v2), with a correction for the solvent that we fitted to DFT, searched at random for the complexes, intermediates and saddles, with protons passing directly or by way of the other molecules. It kept only paths on which the named etchant breaks the named bond, though a water may bind the centre too, and which leave the cluster's other bonds whole. So an attack by another of the molecules, on another bond or on a capping group may be faster. It also left out structures with a further bridge to a metal, which can be much lower. Most of that search ran on a quicker network that we taught to copy the potential, which then refined the lowest. A second search tried more of the waters on each metal, and other ways of sharing them and their protons, at the minima and saddles of the likelier paths, and a third did so again at those that then seemed to decide the barrier. DFT converged those that seemed clearly lower, and ωB97M-V chose among them. B3LYP-D4 binds each of a metal's ligands about 10 kJ/mol more weakly than ωB97M-V. That, and its liking for H₃O⁺, were then allowed for in choosing those forms, the paths and the side wells. All structures are closed shells, so no path by way of radicals, or of the solid's own electrons and holes, was searched.", "structures_and_vibrations": "B3LYP-D4 in PySCF, in a C-PCM continuum of water with SMD's radii (but at least 2 Å for metals), then converged the lowest candidates, followed each saddle downhill to both its ends by relaxations in short steps, and gave the vibrations, by differences of its forces. Its basis is def2-SVP on H to F, and def2-TZVP on heavier atoms without the main groups' f functions, with diffuse functions on N, chalcogens and halogens. Every structure, vibration and energy here is from DFT or beyond. ", "energies": "Final energies are single points by PySCF, in the def2-TZVPD basis with density fitting, in SMD's continuum of water at 25 °C, with SMD18's radii for Br and I and at least 2 Å for each metal. Elements past Kr have def2's scalar-relativistic core potentials, and there is no other relativity, no spin–orbit coupling and no counterpoise correction. The second continuum is C-PCM, with 1.2 times the van der Waals radii (1.32 Å for H, and at least 2.4 Å for metals) and no surface tensions. The values in a vacuum are on the same structures. There most ions with two or more negative charges don't bind their last electrons, which only the basis holds in. CCSD(T) is a composite estimate of its basis limit in a vacuum, with ωB97M-V's solvation energy added: Hartree–Fock in quadruple zeta, MP2's correlation extrapolated from triple and quadruple zeta (both by PySCF), and Psi4's DLPNO-CCSD(T) less its local MP2 in triple zeta, with its normal cut-offs, but for a tight one on pairs and looser ones on triples. The bases are jun-cc-pV(n+d)Z for H, B to F and Al to Cl, cc-pwCVnZ for the d block, and aug-cc-pwCVnZ less its highest diffuse shell for the heavier p block, with core potentials from Cu on. The d block's outer cores and the heavier p block's d shells are correlated, and other cores are frozen. On 14 small reactions of ours, the local approximation was 0.014 eV (0.6% of their mean size) from canonical CCSD(T) on average, and at most 0.04 eV (3%), and bound every complex a little too weakly.", "charges_and_bond_orders": "Charges, Wiberg's bond orders (both in intrinsic atomic orbitals) and frontier levels are ωB97M-V's in SMD. Atoms are numbered by their lines in that point's own structure, and angles are in degrees.", "free_energies": "A free energy adds to each method's energy the zero-point and thermal terms of a rigid rotor and harmonic oscillator, with Grimme's free-rotor entropy for soft modes, at 1 mol/L. Each state is the lowest arrangement that was found for it, with no symmetry number or entropy of conformers, so values are for one bond. Changes of conformer and of hydrogen bonds, the moves of protons away from an intermediate's centre or within the reactants' and products' complexes, and a metal's uptake of water are all taken to be fast.", "barriers_and_rates": "The barrier is the largest rise in free energy along the path, from the separate reactants, their complex, or any intermediate that is reached before that rise's top. B3LYP-D4, with estimated thermal terms, judges which minima off the path are so reached. But where such a minimum seemed deep enough to raise the barrier, and its way in lay within about 30 kJ/mol of that top, ωB97M-V at 25 °C settles it for all methods. Every method's barrier is along the path that is lowest by ωB97M-V, which needn't be its own lowest. Rates are Eyring's, with no tunnelling or recrossing. The continuum is that of pure water at 25 °C at every temperature, which is a rough stand-in for a hot or concentrated bath, and its own entropy is counted in the energy. Bringing molecules together costs a gas's entropy here, so a barrier from the separate reactants probably grows too fast with temperature, by roughly 15 kJ/mol in 100 K, and these rates give no reliable activation energy."}, "known_errors": "These calculations missed their check against measurements, in every method. On 31 measured rates of molecules in water, ωB97M-V's barriers are 13 kJ/mol (17%) off on average, which is over a hundredfold in rate. It orders 49 of 53 clearly different pairs of molecules' rates rightly, but its differences are about as far off as the measured ones are large. Against 19 etch rates of Si, Ge and their compounds, each taken as one site's barrier, it's 27 kJ/mol (30%) off, and orders only 16 of 21 clear pairs rightly, so it doesn't predict selectivities. Its 22 activation energies are 30 kJ/mol (51%) too low on average. No molecule tested an oxidation, fluoride's attack on Si, or any bond of Si or Ge but Si–O, and nothing tested HfO₂, ZrO₂, a low-k film or any III–V compound but AlN. For metals, ωB97M-V's barriers are 15 kJ/mol (29%) too low on average for eight exchanges on dissolved Al and Ga. Against nine etch rates of metals' oxides they are 44 (54%) too low, and order only 8 of 14 clear pairs rightly. The continuum alone hydrates a small ion too weakly, so with few waters the separate reactants lie too high, by tens of kJ/mol where there are none, and the levels above them are too low. The barrier can still be much higher, with so little water to carry a proton or hydrate the group that leaves. In our own tests, three new searches in place of the one, with an earlier and less thorough way of following them up, moved 102 barriers by 4 kJ/mol (6%) on average, 13 of them by over 10, and by at most 26. Converging and vibrating the structures again in a triple-zeta basis on every atom moved 21 smaller cases' barriers by 1.2 kJ/mol (1.4%) on average, and by at most 4. The forces leave out the grid's response. Adding it, on a finer grid, moved 34 structures' free energies by 0.3 kJ/mol on average (0.4% of a typical barrier), and by at most 3.", "separate_reactants": {"about": "The zero of every level is the cluster alone at 1 mol/L, and the etchant together with its waters at 1 mol/L, each in the continuum. Its metal has taken up no more water there, so the other levels include any that it then binds.", "cluster": {"centre": "W6", "centre's_charge": 2.16, "centre's_neighbours": [{"atoms": "W6–O5", "group": "O(W), which leaves", "length_ang": 1.892, "bond_order": 0.8, "charge": -0.81, "hydrogen_bonds_accepted": 0}, {"atoms": "W6–O7", "group": "OH", "length_ang": 1.877, "bond_order": 0.91, "charge": -0.78, "hydrogen_bonds_accepted": 0, "angle_from_the_leaving_atom": 113}, {"atoms": "W6–O8", "group": "O", "length_ang": 1.726, "bond_order": 1.68, "charge": -0.71, "hydrogen_bonds_accepted": 0, "angle_from_the_leaving_atom": 110}, {"atoms": "W6–O9", "group": "O", "length_ang": 1.725, "bond_order": 1.69, "charge": -0.71, "hydrogen_bonds_accepted": 0, "angle_from_the_leaving_atom": 109}], "highest_filled_eV": -11.31, "lowest_empty_eV": 0.129, "imaginary_modes_counted_as_real_per_cm": ["20i"]}, "etchant_with_its_waters": {"molecules": "HF₂⁻ + H₂O", "highest_filled_eV": -11.22, "imaginary_modes_counted_as_real_per_cm": ["16i"]}}, "mechanism": "binding first: the metal takes a new group, beside its waters or in place of one, and the bond breaks afterwards", "lowest_path_found": [{"point": "the reactants' complex", "molecules": "W₂H₃O₈⁻ + 2 HF", "free_energy_at_25_C_kJ_per_mol": {"ωB97M-V": -16.3, "PBE0-D3(BJ)": -19.5, "r²SCAN-D4": -28.8, "LC-ωPBE-D3(BJ)": -11.2, "ωB97M-V in C-PCM": -39.5}, "energy_without_thermal_terms_by_ωB97M-V_kJ_per_mol": -84.5, "centre": "W6", "centre's_charge": 2.1, "centre's_neighbours": [{"atoms": "W6–O5", "group": "O(W), which leaves", "length_ang": 1.92, "bond_order": 0.73, "charge": -0.83, "hydrogen_bonds_accepted": 0}, {"atoms": "W6–O7", "group": "O", "length_ang": 1.733, "bond_order": 1.69, "charge": -0.7, "hydrogen_bonds_accepted": 0, "angle_from_the_leaving_atom": 98}, {"atoms": "W6–O8", "group": "OH", "length_ang": 1.912, "bond_order": 0.83, "charge": -0.81, "hydrogen_bonds_accepted": 0, "angle_from_the_leaving_atom": 128}, {"atoms": "W6–O9", "group": "O", "length_ang": 1.729, "bond_order": 1.66, "charge": -0.72, "hydrogen_bonds_accepted": 0, "angle_from_the_leaving_atom": 111}, {"atoms": "W6–O12", "group": "OH₂", "length_ang": 2.329, "bond_order": 0.22, "charge": -0.75, "hydrogen_bonds_accepted": 0, "angle_from_the_leaving_atom": 82}]}, {"point": "saddle 1", "what": "Between the two ends of its descents, W6–F10 forms and H17 moves from F10 to O3.", "unstable_mode_per_cm": "57, which isn't imaginary", "that_mode_mostly_changes": ["W6–F10"], "free_energy_at_25_C_kJ_per_mol": {"ωB97M-V": -7.6, "PBE0-D3(BJ)": -5.2, "r²SCAN-D4": -20.9, "LC-ωPBE-D3(BJ)": -0.7, "ωB97M-V in C-PCM": -39.3}, "energy_without_thermal_terms_by_ωB97M-V_kJ_per_mol": -72.7, "centre": "W6", "centre's_charge": 2.07, "centre's_neighbours": [{"atoms": "W6–O5", "group": "O(W), which leaves", "length_ang": 1.966, "bond_order": 0.65, "charge": -0.83, "hydrogen_bonds_accepted": 0}, {"atoms": "W6–O7", "group": "O", "length_ang": 1.723, "bond_order": 1.72, "charge": -0.68, "hydrogen_bonds_accepted": 0, "angle_from_the_leaving_atom": 101}, {"atoms": "W6–O8", "group": "OH", "length_ang": 1.922, "bond_order": 0.79, "charge": -0.82, "hydrogen_bonds_accepted": 0, "angle_from_the_leaving_atom": 149}, {"atoms": "W6–O9", "group": "O", "length_ang": 1.733, "bond_order": 1.67, "charge": -0.72, "hydrogen_bonds_accepted": 0, "angle_from_the_leaving_atom": 96}, {"atoms": "W6–F10", "group": "FH", "length_ang": 2.728, "bond_order": 0.07, "charge": -0.54, "hydrogen_bonds_accepted": 0, "angle_from_the_leaving_atom": 83}, {"atoms": "W6–O12", "group": "OH₂", "length_ang": 2.242, "bond_order": 0.27, "charge": -0.73, "hydrogen_bonds_accepted": 0, "angle_from_the_leaving_atom": 78}], "other_changing_bonds": [{"atoms": "O3–H17", "length_ang": 1.463, "bond_order": 0.23}, {"atoms": "F10–H17", "length_ang": 1.003, "bond_order": 0.57}]}, {"point": "intermediate 1", "what": "an intermediate with the bond whole, and a new group other than water on the metal", "molecules": "W₂H₄O₈F⁻ + HF", "free_energy_at_25_C_kJ_per_mol": {"ωB97M-V": -59.7, "PBE0-D3(BJ)": -52.0, "r²SCAN-D4": -69.4, "LC-ωPBE-D3(BJ)": -54.1, "ωB97M-V in C-PCM": -90.5}, "energy_without_thermal_terms_by_ωB97M-V_kJ_per_mol": -134.7, "centre": "W6", "centre's_charge": 2.1, "centre's_neighbours": [{"atoms": "W6–O5", "group": "O(W), which leaves", "length_ang": 1.938, "bond_order": 0.71, "charge": -0.83, "hydrogen_bonds_accepted": 0}, {"atoms": "W6–O7", "group": "O", "length_ang": 1.73, "bond_order": 1.7, "charge": -0.69, "hydrogen_bonds_accepted": 0, "angle_from_the_leaving_atom": 98}, {"atoms": "W6–O8", "group": "O", "length_ang": 1.731, "bond_order": 1.69, "charge": -0.7, "hydrogen_bonds_accepted": 0, "angle_from_the_leaving_atom": 99}, {"atoms": "W6–O9", "group": "OH₂", "length_ang": 2.291, "bond_order": 0.24, "charge": -0.74, "hydrogen_bonds_accepted": 0, "angle_from_the_leaving_atom": 83}, {"atoms": "W6–F11", "group": "F", "length_ang": 1.928, "bond_order": 0.6, "charge": -0.56, "hydrogen_bonds_accepted": 0, "angle_from_the_leaving_atom": 154}, {"atoms": "W6–O12", "group": "OH₂", "length_ang": 2.333, "bond_order": 0.22, "charge": -0.74, "hydrogen_bonds_accepted": 0, "angle_from_the_leaving_atom": 83}]}, {"point": "saddle 2", "what": "Between the two ends of its descents, W6–F10 forms and H14 moves from F10 to O12.", "unstable_mode_per_cm": "329i", "that_mode_mostly_changes": ["O12–H14", "F10–H14"], "free_energy_at_25_C_kJ_per_mol": {"ωB97M-V": -29.2, "PBE0-D3(BJ)": -14.2, "r²SCAN-D4": -42.8, "LC-ωPBE-D3(BJ)": -20.3, "ωB97M-V in C-PCM": -67.5}, "energy_without_thermal_terms_by_ωB97M-V_kJ_per_mol": -99.0, "centre": "W6", "centre's_charge": 2.09, "centre's_neighbours": [{"atoms": "W6–O5", "group": "O(W), which leaves", "length_ang": 2.229, "bond_order": 0.29, "charge": -0.81, "hydrogen_bonds_accepted": 0}, {"atoms": "W6–O7", "group": "O", "length_ang": 1.739, "bond_order": 1.64, "charge": -0.74, "hydrogen_bonds_accepted": 0, "angle_from_the_leaving_atom": 165}, {"atoms": "W6–O8", "group": "O", "length_ang": 1.734, "bond_order": 1.65, "charge": -0.73, "hydrogen_bonds_accepted": 0, "angle_from_the_leaving_atom": 92}, {"atoms": "W6–O9", "group": "OH", "length_ang": 1.912, "bond_order": 0.83, "charge": -0.84, "hydrogen_bonds_accepted": 0, "angle_from_the_leaving_atom": 82}, {"atoms": "W6–F10", "group": "FH", "length_ang": 2.369, "bond_order": 0.17, "charge": -0.57, "hydrogen_bonds_accepted": 0, "angle_from_the_leaving_atom": 81}, {"atoms": "W6–F11", "group": "F", "length_ang": 1.935, "bond_order": 0.58, "charge": -0.57, "hydrogen_bonds_accepted": 0, "angle_from_the_leaving_atom": 78}], "other_changing_bonds": [{"atoms": "F10–H14", "length_ang": 1.124, "bond_order": 0.42}, {"atoms": "O12–H14", "length_ang": 1.242, "bond_order": 0.39}]}, {"point": "intermediate 2", "what": "an intermediate with the bond whole, and a new group other than water on the metal", "molecules": "W₂H₅O₈F₂⁻", "free_energy_at_25_C_kJ_per_mol": {"ωB97M-V": -85.0, "PBE0-D3(BJ)": -64.4, "r²SCAN-D4": -89.3, "LC-ωPBE-D3(BJ)": -76.8, "ωB97M-V in C-PCM": -124.1}, "energy_without_thermal_terms_by_ωB97M-V_kJ_per_mol": -168.1, "centre": "W6", "centre's_charge": 2.12, "centre's_neighbours": [{"atoms": "W6–O5", "group": "O(W), which leaves", "length_ang": 1.958, "bond_order": 0.67, "charge": -0.82, "hydrogen_bonds_accepted": 0}, {"atoms": "W6–O7", "group": "O", "length_ang": 1.732, "bond_order": 1.68, "charge": -0.71, "hydrogen_bonds_accepted": 0, "angle_from_the_leaving_atom": 98}, {"atoms": "W6–O8", "group": "OH₂", "length_ang": 2.389, "bond_order": 0.19, "charge": -0.74, "hydrogen_bonds_accepted": 0, "angle_from_the_leaving_atom": 84}, {"atoms": "W6–O9", "group": "O", "length_ang": 1.743, "bond_order": 1.62, "charge": -0.75, "hydrogen_bonds_accepted": 0, "angle_from_the_leaving_atom": 97}, {"atoms": "W6–F10", "group": "F", "length_ang": 2.054, "bond_order": 0.39, "charge": -0.63, "hydrogen_bonds_accepted": 1, "angle_from_the_leaving_atom": 82}, {"atoms": "W6–F11", "group": "F", "length_ang": 1.935, "bond_order": 0.58, "charge": -0.57, "hydrogen_bonds_accepted": 0, "angle_from_the_leaving_atom": 158}]}, {"point": "saddle 3", "what": "Between the two ends of its descents, W6–O5 breaks.", "unstable_mode_per_cm": "39i", "that_mode_mostly_changes": ["O5–W6"], "free_energy_at_25_C_kJ_per_mol": {"ωB97M-V": -46.5, "PBE0-D3(BJ)": -40.3, "r²SCAN-D4": -57.0, "LC-ωPBE-D3(BJ)": -42.9, "ωB97M-V in C-PCM": -80.0}, "energy_without_thermal_terms_by_ωB97M-V_kJ_per_mol": -119.8, "centre": "W6", "centre's_charge": 2.17, "centre's_neighbours": [{"atoms": "W6–O5", "group": "O(W), which leaves", "length_ang": 3.228, "bond_order": 0.03, "charge": -0.75, "hydrogen_bonds_accepted": 0}, {"atoms": "W6–O7", "group": "O", "length_ang": 1.724, "bond_order": 1.7, "charge": -0.7, "hydrogen_bonds_accepted": 0, "angle_from_the_leaving_atom": 174}, {"atoms": "W6–O8", "group": "O", "length_ang": 1.747, "bond_order": 1.57, "charge": -0.73, "hydrogen_bonds_accepted": 1, "angle_from_the_leaving_atom": 75}, {"atoms": "W6–O9", "group": "OH", "length_ang": 1.967, "bond_order": 0.69, "charge": -0.81, "hydrogen_bonds_accepted": 1, "angle_from_the_leaving_atom": 83}, {"atoms": "W6–F10", "group": "F", "length_ang": 1.969, "bond_order": 0.52, "charge": -0.61, "hydrogen_bonds_accepted": 0, "angle_from_the_leaving_atom": 69}, {"atoms": "W6–F11", "group": "F", "length_ang": 1.934, "bond_order": 0.59, "charge": -0.57, "hydrogen_bonds_accepted": 0, "angle_from_the_leaving_atom": 74}]}, {"point": "the products' complex", "molecules": "WH₄O₄F₂ + WHO₄⁻", "free_energy_at_25_C_kJ_per_mol": {"ωB97M-V": -65.7, "PBE0-D3(BJ)": -52.5, "r²SCAN-D4": -73.2, "LC-ωPBE-D3(BJ)": -60.0, "ωB97M-V in C-PCM": -105.5}, "energy_without_thermal_terms_by_ωB97M-V_kJ_per_mol": -141.4, "centre": "W6", "centre's_charge": 2.14, "centre's_neighbours": [{"atoms": "W6–O5", "group": "O(W), which leaves", "length_ang": 4.248, "bond_order": 0, "charge": -0.83, "hydrogen_bonds_accepted": 1}, {"atoms": "W6–O7", "group": "O", "length_ang": 1.729, "bond_order": 1.7, "charge": -0.69, "hydrogen_bonds_accepted": 0}, {"atoms": "W6–O8", "group": "OH₂", "length_ang": 2.281, "bond_order": 0.25, "charge": -0.76, "hydrogen_bonds_accepted": 0}, {"atoms": "W6–O9", "group": "O", "length_ang": 1.729, "bond_order": 1.7, "charge": -0.69, "hydrogen_bonds_accepted": 0}, {"atoms": "W6–F10", "group": "F", "length_ang": 1.913, "bond_order": 0.62, "charge": -0.54, "hydrogen_bonds_accepted": 0}, {"atoms": "W6–F11", "group": "F", "length_ang": 1.916, "bond_order": 0.62, "charge": -0.55, "hydrogen_bonds_accepted": 0}, {"atoms": "W6–O12", "group": "OH₂", "length_ang": 2.282, "bond_order": 0.25, "charge": -0.75, "hydrogen_bonds_accepted": 0}]}], "barrier": {"at_25_C_kJ_per_mol": {"ωB97M-V": 38.4, "PBE0-D3(BJ)": 37.8, "r²SCAN-D4": 32.3, "LC-ωPBE-D3(BJ)": 34.0, "ωB97M-V in C-PCM": 44.1}, "range_over_the_methods_kJ_per_mol": 11.8, "that_range_as_percent_of_ωB97M-V's_barrier": 31, "by_ωB97M-V_it_runs": "from intermediate 2 to saddle 3", "its_parts_by_ωB97M-V_kJ_per_mol": {"energy_in_a_vacuum": 8.5, "the_continuum": 39.7, "zero_point_energy": -7.7, "thermal_enthalpy": -1.6, "minus_T_times_entropy": -0.5}, "the_same_rise_by_the_structures'_B3LYP-D4_kJ_per_mol": 25.9}, "rates": [{"celsius": 25, "barrier_by_ωB97M-V_kJ_per_mol": 38.4, "log10_of_the_rate_per_second_with_1_mol_per_L_of_etchant": {"ωB97M-V": 6.1, "PBE0-D3(BJ)": 6.2, "r²SCAN-D4": 7.1, "LC-ωPBE-D3(BJ)": 6.8, "ωB97M-V in C-PCM": 5.1}}, {"celsius": 80, "barrier_by_ωB97M-V_kJ_per_mol": 38.8, "log10_of_the_rate_per_second_with_1_mol_per_L_of_etchant": {"ωB97M-V": 7.1, "PBE0-D3(BJ)": 7.2, "r²SCAN-D4": 8.0, "LC-ωPBE-D3(BJ)": 7.7, "ωB97M-V in C-PCM": 6.3}}], "another_path": {"mechanism": "direct: no adduct of the new group was found to lie on the path", "points": ["the reactants' complex", {"point": "saddle 4", "what": "Between the two ends of its descents, W2–O12 forms, W6–F10 forms, W6–O5 breaks and H17 moves from F10 to O3.", "unstable_mode_per_cm": "304i", "that_mode_mostly_changes": ["O3–H17", "F10–H17"], "free_energy_at_25_C_kJ_per_mol": {"ωB97M-V": -3.3, "PBE0-D3(BJ)": 3.1, "r²SCAN-D4": -15.5, "LC-ωPBE-D3(BJ)": 1.2, "ωB97M-V in C-PCM": -34.3}, "energy_without_thermal_terms_by_ωB97M-V_kJ_per_mol": -58.0, "centre": "W6", "centre's_charge": 2.06, "centre's_neighbours": [{"atoms": "W6–O5", "group": "O(W), which leaves", "length_ang": 2.258, "bond_order": 0.27, "charge": -0.8, "hydrogen_bonds_accepted": 0}, {"atoms": "W6–O7", "group": "O", "length_ang": 1.736, "bond_order": 1.66, "charge": -0.72, "hydrogen_bonds_accepted": 0, "angle_from_the_leaving_atom": 164}, {"atoms": "W6–O8", "group": "OH", "length_ang": 1.931, "bond_order": 0.78, "charge": -0.83, "hydrogen_bonds_accepted": 0, "angle_from_the_leaving_atom": 82}, {"atoms": "W6–O9", "group": "O", "length_ang": 1.73, "bond_order": 1.69, "charge": -0.7, "hydrogen_bonds_accepted": 0, "angle_from_the_leaving_atom": 91}, {"atoms": "W6–F10", "group": "FH", "length_ang": 2.363, "bond_order": 0.17, "charge": -0.57, "hydrogen_bonds_accepted": 0, "angle_from_the_leaving_atom": 81}, {"atoms": "W6–O12", "group": "OH", "length_ang": 1.99, "bond_order": 0.63, "charge": -0.79, "hydrogen_bonds_accepted": 1, "angle_from_the_leaving_atom": 78}], "other_changing_bonds": [{"atoms": "O3–H17", "length_ang": 1.23, "bond_order": 0.4}, {"atoms": "F10–H17", "length_ang": 1.129, "bond_order": 0.41}]}, "the products' complex"], "barrier_at_25_C_kJ_per_mol": {"ωB97M-V": 13.0, "PBE0-D3(BJ)": 22.6, "r²SCAN-D4": 13.3, "LC-ωPBE-D3(BJ)": 12.4, "ωB97M-V in C-PCM": 5.2}}, "net_reaction": {"about": "That bond's reaction with the neutral reagent, between separate molecules in the continuum with no explicit water, each at 1 mol/L but for water, which is pure. Against eight measured equilibria, ωB97M-V's net reactions are 28 kJ/mol (109%) too favourable for the four in which HF replaces a borate's OH, and 6 (47%) off on average for the rest. Against the NBS tables (Wagman et al., J. Phys. Chem. Ref. Data 11, Suppl. 2, 1982), ωB97M-V in SMD hydrates a lone HF 14 kJ/mol (43%) too weakly, and a water 4 kJ/mol (16%) too strongly, which by itself makes the side with HF too high.", "smiles": "F + [O]=[W](=[O])([OH])[O][W](=[O])(=[O])[OH] >> [O]=[W](=[O])([OH])[F] + [O]=[W](=[O])([OH])[OH]", "free_energy_at_25_C_kJ_per_mol": {"ωB97M-V": -12.1, "PBE0-D3(BJ)": -7.8, "r²SCAN-D4": -14.9, "LC-ωPBE-D3(BJ)": -10.4, "CCSD(T)": 1.3, "ωB97M-V in C-PCM": -11.5}, "energy_without_thermal_terms_by_ωB97M-V_kJ_per_mol": -3.3}, "other_saddles_or_held_points": {"about": "These are the structures' own B3LYP-D4 energies, with no thermal terms, above the reactants' complex. None is on the paths above.", "list": [{"between": ["intermediate 2", "an intermediate with the bond whole, and a new group other than water on the metal"], "is_a_saddle": true, "energy_kJ_per_mol": -11.4, "changing_bonds_ang": ["O–H 1.23", "O–H 1.19"]}, {"between": ["the products' complex", "an intermediate with the bond whole, and a new group other than water on the metal"], "is_a_saddle": true, "energy_kJ_per_mol": -2.4, "changing_bonds_ang": ["O–W 3.10"]}, {"between": ["the products' complex", "intermediate 1"], "is_a_saddle": false, "energy_kJ_per_mol": 12.7, "changing_bonds_ang": ["O–W 3.66"]}, {"between": ["intermediate 1", "an intermediate with the bond whole, and a new group other than water on the metal"], "is_a_saddle": true, "energy_kJ_per_mol": 18.9, "changing_bonds_ang": ["O–H 1.29", "W–F 2.40", "F–H 1.09"]}, {"between": ["the reactants' complex", "an intermediate with the bond whole, and a new group other than water on the metal"], "is_a_saddle": true, "energy_kJ_per_mol": 28.9, "changing_bonds_ang": ["W–F 3.08"]}]}, "starts_in_the_search": 9721, "doubts": ["Some of these results are doubtful; see the notes after them."], "series": ["MO₂(OH)–OMO₂OH, in which what changes is the element M", "WO₂(OH)–OWO₂OH with each etchant"], "structures_ang": {"the separate cluster": ["O -0.228 2.588 -0.839", "W -0.956 1.049 -1.123", "O -0.570 0.574 -2.736", "O -2.811 1.260 -0.918", "O -0.239 -0.227 0.076", "W 1.154 -0.671 1.278", "O 2.332 -1.953 0.576", "O 2.083 0.738 1.639", "O 0.449 -1.233 2.748", "H -3.438 0.774 -1.482", "H 2.223 -2.899 0.780"], "the reactants' complex": ["O 2.376 -1.036 0.451", "W 1.386 -1.322 -1.002", "O 1.908 -2.809 -1.745", "O 1.631 0.006 -2.163", "O -0.430 -1.431 -0.520", "W -2.003 -0.567 0.162", "O -3.058 -1.943 0.157", "O -2.385 -0.040 1.960", "O -2.683 0.505 -1.012", "F 0.749 2.209 -1.657", "F 1.711 0.613 2.101", "O -0.492 1.159 0.560", "H 2.035 -0.071 1.431", "H -0.098 1.585 -0.233", "H -2.053 0.832 2.233", "H 0.254 0.994 1.178", "H 1.151 1.316 -1.901"], "saddle 1": ["O 1.053 3.010 -2.123", "W 1.087 1.460 -1.319", "O 1.947 1.604 0.236", "O 1.920 0.271 -2.367", "O -0.624 0.848 -0.899", "W -1.709 0.147 0.582", "O -3.142 -0.333 -0.246", "O -1.839 -0.950 2.155", "O -2.088 1.687 1.280", "F 0.575 0.588 2.007", "F 1.515 -2.037 -1.786", "O -0.383 -1.593 0.089", "H 1.736 -1.080 -2.062", "H -0.201 -2.248 0.781", "H -1.342 -0.692 2.948", "H 0.299 -1.692 -0.618", "H 1.197 1.009 1.343"], "intermediate 1": ["O -1.744 1.940 1.422", "W -0.107 2.035 0.691", "O -0.247 2.244 -1.055", "O 0.760 3.395 1.375", "O 0.811 0.421 0.962", "W 1.290 -1.291 0.192", "O 1.150 -2.254 1.623", "O 2.993 -1.032 0.018", "O -0.967 -1.459 -0.164", "F -2.865 -0.183 1.275", "F 1.146 -2.716 -1.099", "O 0.901 -0.177 -1.820", "H -1.617 -0.996 0.417", "H -1.274 -1.319 -1.074", "H 0.505 0.724 -1.737", "H 1.693 -0.079 -2.373", "H -2.430 0.746 1.345"], "saddle 2": ["O 0.685 2.540 -1.664", "W 0.319 0.877 -1.355", "O 1.151 0.035 -2.861", "O -0.102 -1.583 -1.154", "O 0.975 0.558 0.278", "W 0.148 0.171 2.312", "O -0.881 -0.028 3.700", "O 1.739 0.099 2.999", "O -0.054 -1.588 1.590", "F -1.883 0.451 1.125", "F -0.035 2.092 2.165", "O -1.478 0.827 -1.170", "H -0.025 -1.706 0.612", "H -1.773 0.622 0.019", "H -0.969 -1.841 -1.509", "H 1.637 0.615 -3.471", "H 0.546 -2.141 -1.615"], "intermediate 2": ["O -2.465 1.387 1.429", "W -1.578 0.891 0.021", "O -3.069 0.946 -1.187", "O -0.417 2.164 -0.241", "O -0.674 -0.614 0.662", "W 1.043 -1.433 1.124", "O 0.520 -3.082 1.202", "O 1.906 0.753 0.692", "O 1.060 -0.928 2.793", "F 1.318 -1.347 -0.909", "F 2.949 -1.758 1.041", "O -0.731 -0.115 -1.957", "H -2.919 0.668 -2.105", "H 2.200 1.182 1.511", "H 1.249 1.371 0.302", "H -0.496 0.510 -2.662", "H 0.103 -0.595 -1.717"], "saddle 3": ["O 2.548 -1.189 0.266", "W 1.571 -0.174 1.488", "O 1.440 1.613 0.960", "O 2.391 -0.244 3.020", "O -0.029 -0.825 1.656", "W -1.946 0.601 -0.515", "O -3.087 1.240 -1.640", "O -0.632 -0.065 -1.453", "O -0.893 2.200 -0.062", "F -2.626 0.891 1.310", "F -2.738 -1.128 -0.164", "O 1.277 -1.959 -1.846", "H 0.570 1.907 0.536", "H -1.331 2.834 0.530", "H 0.873 -2.835 -1.744", "H 2.082 -1.551 -0.568", "H 0.530 -1.315 -1.775"], "the products' complex": ["O 2.764 -2.322 2.298", "W 1.432 -1.342 1.722", "O 2.056 0.195 1.100", "O 0.245 -1.059 3.190", "O 0.613 -2.180 0.394", "W -1.488 1.248 -0.979", "O -3.129 0.746 -1.192", "O -0.806 -0.888 -1.398", "O -1.630 2.934 -0.627", "F -1.206 0.599 0.799", "F -0.982 1.370 -2.823", "O 0.781 1.441 -0.827", "H -0.375 -1.035 -2.255", "H -0.562 -0.538 3.041", "H -0.250 -1.377 -0.715", "H 1.271 1.244 -1.641", "H 1.268 0.964 -0.087"], "saddle 4": ["O 0.919 2.990 -1.948", "W 1.089 1.405 -1.276", "O 1.690 1.528 0.418", "O 2.233 0.318 -2.305", "O -0.511 0.641 -1.107", "W -1.640 -0.422 0.535", "O -2.070 -1.284 1.979", "O -2.141 1.386 0.990", "O -2.935 -0.768 -0.558", "F 0.209 0.330 1.800", "F 0.796 -3.386 1.525", "O -0.272 -1.776 0.029", "H 2.688 0.644 -3.101", "H 0.235 -1.619 -0.783", "H -1.624 1.832 1.680", "H 0.362 -2.725 0.918", "H 0.973 0.907 1.202"]}, "notes_on_the_results": {"doubts": ["For saddle 1: the surface is so flat that the vibrations don't confirm it as a saddle."]}, "run_times": ["search by a learned potential (OrbMol-v2) plus a model of solvation, 6 runs (6 to 17 atoms): 59 to 1,186 s each on 16 vCPUs (AMD EPYC, Intel Xeon).", "convergence of saddles, with the descents to their ends, by B3LYP-D4 in C-PCM water, in PySCF, 17 runs (17 atoms): 298 to 1,139 s each on 8 vCPUs (AMD EPYC, Intel Xeon).", "relaxation of the lowest candidates by B3LYP-D4 in C-PCM water, in PySCF, 8 runs (11 to 17 atoms): 397 to 675 s each on 8 vCPUs (AMD EPYC, Intel Xeon).", "vibrations by B3LYP-D4 in C-PCM water, in PySCF, 10 runs (11 to 17 atoms): 156 to 700 s each on 16 vCPUs (AMD EPYC, Intel Xeon).", "def2-TZVPD single points in PySCF, in four functionals in SMD water, and in ωB97M-V also in C-PCM and a vacuum, 25 runs (2 to 17 atoms): 11 to 1,233 s each on 4 vCPUs (AMD EPYC, Intel Xeon).", "search by a learned potential (OrbMol-v2) plus a model of solvation, 4 runs (2 to 7 atoms): 11 to 308 s each on 4 vCPUs (AMD EPYC).", "relaxation of the lowest candidates by B3LYP-D4 in C-PCM water, in PySCF, 6 runs (2 to 7 atoms): 12 to 78 s each on 4 vCPUs (AMD EPYC).", "vibrations by B3LYP-D4 in C-PCM water, in PySCF, 6 runs (2 to 7 atoms): 7 to 67 s each on 4 vCPUs (AMD EPYC)."]}